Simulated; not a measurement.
{"step": "Ta(CH3)3Cl2* → Ta(CH3)2Cl2* + CH3*", "covered_by": "Cl*, 12 in the cell, or 7.9 a nm²", "face": "TaSi₂(10-12)", "about": "Part of a network of reactions for the thermal atomic layer deposition of TaSi2 on itself. The slab was cut from the crystal at rev-vdW-DF2's lattice (a = 4.800, c = 6.586 Å), and is 7.6 Å thick, with its lowest 52% of atoms held and Si outermost. In rev-vdW-DF2 it had the lowest surface energy of 24 endings of 6 low-index faces that aren't polar, each in its smallest cell, at chemical potentials midway between those of the film's equilibria with its two neighbouring solids. In rev-vdW-DF2's tests of this slab with Cl, CO and an adatom, a finer k-mesh than the energies' moved an energy of adsorption by up to 0.009 eV (0.6%), a wider cell (where the site was the same) by 0.01 eV (0.7%), and more held layers by 0.06 eV (3.8%), where the percentages are of those energies' mean size.", "method": "Plane-wave PAW DFT in our DFT code. rev-vdW-DF2 made the structures and vibrations, from starts that learned potentials proposed, and r²SCAN+rVV10, optB88-vdW and RPBE are single points on those structures. optB88-vdW is close kin to rev-vdW-DF2, so their agreement shows little. RPBE has no dispersion, so it binds large fragments too weakly, to the slab and to each other. A star marks what is adsorbed. Energies are electronic, with no zero-point energy unless they say so. PET-MAD ran with D3 dispersion. The slab is Ta27Si60, with its lowest 45 atoms held, in a cell of 1.53 nm² by 27.5 Å, with a dipole correction. Its k-mesh is 2×2 shifted for structures and 3×3 shifted for energies, which are extrapolated from a Gaussian smearing of 0.2 eV. Each energy had a search for lower electronic states. rev-vdW-DF2's also tested for a magnet, and the other methods have spin only where it found one. In a bond or a structure the slab's atoms are marked (s) and the layer's (l), and z is from the slab's highest atom under the layer alone. Atoms count as bonded within 1.22 times the sum of their covalent radii plus 0.1 Å, and hollows of different stacking aren't told apart. Wavenumbers are with the slab held still, so by the reduced mass the stretch of a bond to one of its atoms is too low, by up to about half where that atom is much the lighter. The layer is held still too, so the stretch of a heavy atom's bond to one of its light atoms can be several times too low. The layer's copies are spectators, and whatever the equation names is added to them. Every structure has that same count, which stay whole on the slab but are arranged anew, and its energy is taken against the layer alone, as its own search arranged it, which needn't be the lowest way. What is added can squeeze the spectators into the rest of a small cell, which can cost more than on a wide face at this coverage. Only a metal atom that is added, bare or in a complex, may bond to spectators, and not if one of its ligands is their like. Any other bond to one counts as another species, and so as another step. Whether such a layer would form, or last at a process's temperature, isn't tested here. Each reactant and product is at its lowest found, in a cell of its own with the whole layer. But Ta(CH3)3Cl2* was sought by landing the free molecule, so a lower form may lie behind a barrier. A path may pass through such a form, and the values still count from the given one.", "the_layer_alone_in_rev-vdW-DF2": {"copies_by_their_bonds": {"Cl to 1 Si and 1 Ta": 6, "Cl to 1 Si": 5, "Cl to 2 Ta": 1}, "it_rebuilds_the_face": "It moves atoms of the slab by up to about 1.3 Å."}, "search": "The learned potential PET-MAD began 18 scans and 40 guesses with the bonds half made, tried tops in 64 further arrangements of the spectators, and refined the lowest. DFT tried 2 of its lowest paths, and a lower one may exist. Moves between sites, of the spectators too, are taken to be faster than the step.", "known_errors": ["Against 15 barriers of small molecules on Ru, Rh, Ir and NiAl, derived from measurements (three are those of functionals that match molecular beams, one of them RPBE), the mean absolute error was 0.41 eV (46% of the mean size) in rev-vdW-DF2, 0.50 (55%) in r²SCAN+rVV10, 0.35 (39%) in optB88-vdW and 0.16 (18%) in RPBE. On average rev-vdW-DF2 put the 7 from the gas 0.56 eV (77%) too low, the 5 splittings on the surface 0.29 eV (31%) too low and the 3 recombinations 0.28 eV (22%) too high. In rev-vdW-DF2, 29 differences between them of over 0.2 eV (0.87 on average) were 58% off, and 86% had the right sign. So rev-vdW-DF2 missed our pass mark (0.2 eV and 25%, with differences under 50% off and 85% right in sign). RPBE met it. Trends between faces are barely tested. No measured case had a halogen, a precursor or a large ligand, or was on Mo or a silicide.", "In all 26 whole reactions that were checked against tabulated enthalpies (of metal halides, carbonyls and RuO₄), all four methods put the way from the gaseous precursor to the film too far uphill, by a mean 1.6 to 1.9 eV a molecule (47% to 57% of the mean size). Their spread doesn't show this error, and how it's shared among the steps is unknown.", "That check is of clean faces. Among spectators only two values were checked, water's binding among O on Ru and CO's barrier to burning among O on Rh (with 0.44 of a layer, against the measured 0.5), and the mean absolute error was 0.18 eV (20% of the mean size) in rev-vdW-DF2, 0.33 (37%) in r²SCAN+rVV10, 0.18 (21%) in optB88-vdW and 0.27 (30%) in RPBE. These are too few for a pass.", "A lower arrangement may exist. A fragment that is no step's reactant has seldom had such a start.", "Of 161 random states and tops on covered faces, a search twice as long from another seed found one lower by over 0.1 eV for 29 (18%), by 1.12 eV at most, and only a higher one for 25. It found one for 1 of the 2 that had none.", "In 14 random cases with no spin in the narrower cells, VASP's r²SCAN+rVV10 gave the saddles' heights over their two ends within 0.008 eV of this program's on average (1.0% of their mean size), and 0.04 eV at worst."], "outcome": "The top is a saddle that was converged on DFT's forces, with a negative curvature along its mode. DFT relaxations from its two sides gave the structures before and after it. Those could stop at 0.05 eV/Å, so either may be a shelf and no true minimum. It's the highest point of a path of several stages, not all of which DFT followed. The reactants are still whole on both sides of this saddle, so it only changes how they're bound. A further search went on from there towards the products, and its top lies 0.17 eV lower in rev-vdW-DF2, though that is no converged saddle.", "top_above_the_reactants_eV": {"covered": {"r²SCAN+rVV10": 1.03, "optB88-vdW": 0.9, "RPBE": 1.48}, "clean": {"rev-vdW-DF2": 0.3, "r²SCAN+rVV10": 0.32, "optB88-vdW": 0.29, "RPBE": 0.31}}, "top_above_the_free_molecule_eV": {"covered": {"r²SCAN+rVV10": 0.58, "optB88-vdW": 0.31, "RPBE": 1.75, "signs": "agree"}, "clean": {"rev-vdW-DF2": -0.95, "r²SCAN+rVV10": -0.94, "optB88-vdW": -0.8, "RPBE": 1.19}}, "rise_of_the_top_from_the_clean_face_eV": {"r²SCAN+rVV10": 1.51, "optB88-vdW": 1.11, "RPBE": 0.56, "signs": "agree"}, "rates": {"about": "By transition-state theory, at kT/h over the highest in free energy of the top and the two sides, with no tunnelling, diffusion or count of equivalent paths. Where two fragments meet, a constant is per site, and is to be multiplied by both coverages. The adsorbate's atoms vibrate harmonically on a rigid slab, with imaginary modes and those under 50 cm⁻¹ raised to that, which understates the entropy of what is loosely bound. They leave out the layer's own vibrations and the entropy of its arrangements. The products apart have no energy here, so no rise to them is counted.", "°C": [200, 300, 400], "forward": {"rev-vdW-DF2_zero_point_change_to_the_top_eV": 0.01, "rev-vdW-DF2_prefactor_over_the_top_at_300_°C_per_s": "1.5e+11", "log10_rate_constant_per_s": {"rev-vdW-DF2": [1.4, 3.1, 4.3], "r²SCAN+rVV10": [0.1, 2.0, 3.3], "optB88-vdW": [1.6, 3.2, 4.4], "RPBE": [-4.6, -1.9, 0.0], "range": [6.2, 5.1, 4.4], "range_without_RPBE": [1.5, 1.2, 1.1]}}, "from_the_gas": {"about": "Of an ideal gas that is trapped at every collision, and then either leaves or takes this step, on 15 sites a nm². It assumes a free way to where the path begins, which may be a ready hole in the layer, so the real chance may be orders of magnitude lower.", "collisions_per_site_and_s_at_10_Pa": [4700.0, 4300.0, 3900.0], "log10_chance_per_collision_if_the_way_in_is_free": {"rev-vdW-DF2": [-12.1, -10.9, -10.1], "r²SCAN+rVV10": [-13.0, -11.7, -10.8], "optB88-vdW": [-10.1, -9.4, -8.8], "RPBE": [-25.4, -22.0, -19.5], "range": [15.3, 12.6, 10.7], "range_without_RPBE": [2.9, 2.3, 2.0]}}}, "in_rev-vdW-DF2": {"apart": {"Ta(CH3)3Cl2*": "it lies clear of the slab"}, "along_the_path": {"before": {"eV_against_the_top_on_the_structures_mesh": -0.01, "parting_Ta1–C2_Å": 2.22, "bonded": "no bond to the slab"}, "top": {"eV_against_the_top_on_the_structures_mesh": 0.0, "parting_Ta1–C2_Å": 2.29, "bonded": "no bond to the slab"}, "after": {"eV_against_the_top_on_the_structures_mesh": -0.21, "parting_Ta1–C2_Å": 2.64, "bonded": "C to 1 Si"}}, "at_the_top": {"bonds_to_the_slab_Å": "none, and the nearest contact is 2.48 Å", "own_bonds_Å": {"Ta1–C2": 2.29, "Ta1–C6": 2.14, "Ta1–C10": 2.14, "Ta1–Cl14": 2.26, "Ta1–Cl15": 2.31}, "bader_charge_e": 0.19, "bader_charges_e": {"Ta1": 2.26, "C2": -0.54, "C6": -0.45, "C10": -0.45, "Cl14": -0.5, "Cl15": -0.52}, "work_function_eV": {"the_layer_alone": 5.36, "with_it": 5.1}, "wavenumbers_cm-1": "28i 26 27 46 51 82 106 120 130 142 165 175 210 271 275 308 333 362 397 483 523 548 631 648 658 726 782 793 1167 1175 1327 1334 1361 1365 1377 1386 2911 2914 2921 2989 2996 3025 3025 3061 3079", "to_the_nearest_spectators_Å": ["H5–Cl(l) 2.55", "H3–Cl(l) 2.57", "H4–Cl(l) 2.62"], "structure_Å": "Ta1 0.00 0.00 4.14; C2 0.12 0.31 1.87; H3 -0.22 1.34 1.71; H4 1.19 0.11 1.71; H5 -0.57 -0.49 1.59; C6 -2.07 0.41 3.77; H7 -2.67 0.24 4.67; H8 -2.44 -0.27 2.98; H9 -2.21 1.45 3.43; C10 1.48 1.55 4.08; H11 0.99 2.49 3.76; H12 2.28 1.31 3.36; H13 1.94 1.71 5.07; Cl14 0.67 -2.16 4.05; Cl15 -0.32 0.46 6.37; Cl(l) -1.56 -2.77 1.02; Cl(l) -1.13 3.73 1.99; Cl(l) 2.84 -1.87 1.27"}}, "notes": ["Ta(CH3)3Cl2* is bound differently on the clean face (Ta to 3 Si and 3 Ta; C to 1 Si; C to 1 Ta; H to 1 Ta; Cl to 1 Ta (×2)), so the two faces' values are of unlike states.", "The two faces' tops are bound in unlike ways, so their difference includes a change of path.", "In RPBE the reactant lies above the free molecule at this structure, so barriers and rates from that state mean little there."], "notes_on_the_results": {"doubts": ["Ta(CH3)3Cl2*, with the layer, moves an atom of the slab by about 1.29 Å, so it doesn't simply lie on the face as that was cut.", "The top, with the layer, moves an atom of the slab by about 1.21 Å, so it doesn't simply lie on the face as that was cut."]}, "run_times": ["a search for a fragment's layers with the learned potential PET-MAD (108 atoms): 3,490 s on 16 vCPUs (AMD EPYC).", "anneals by molecular dynamics, and relaxations with a learned potential, and not DFT (99 atoms): 97 s on one shared H100.", "relaxations with a learned potential, and not DFT (99 atoms): 2 s on one shared H100.", "rev-vdW-DF2 relaxation of a slab in our DFT code, 5 runs (99 atoms): 101 to 221 s each on 16 vCPUs (AMD EPYC, Intel Xeon).", "rev-vdW-DF2 single point on a slab in our DFT code, with a search for lower electronic states, 3 runs (99 atoms): 120 to 328 s each on 16 vCPUs (AMD EPYC, Intel Xeon).", "a search for a fragment's poses with the learned potential PET-MAD (102 atoms): 1,146 s on 16 vCPUs (AMD EPYC).", "a search for a step's saddles with the learned potential PET-MAD, 3 runs (102 to 114 atoms): 1,192 to 2,163 s each on 16 vCPUs (AMD EPYC, Intel Xeon).", "a search for a fragment's poses among spectators with the learned potential PET-MAD (114 atoms): 847 s on 16 vCPUs (AMD EPYC).", "rev-vdW-DF2 search for a saddle and its ends in our DFT code, with the learned potential PET-MAD choosing the steps, 2 runs (114 atoms): 3,960 to 7,322 s each on 16 vCPUs (Intel Xeon).", "r²SCAN+rVV10 single point on a slab in our DFT code, with a search for lower electronic states, 2 runs (99 to 114 atoms): 243 to 391 s each on 16 vCPUs (AMD EPYC, Intel Xeon).", "optB88-vdW single point on a slab in our DFT code, with a search for lower electronic states, 2 runs (99 to 114 atoms): 103 to 161 s each on 16 vCPUs (Intel Xeon).", "RPBE single point on a slab in our DFT code, with a search for lower electronic states, 2 runs (99 to 114 atoms): 88 to 174 s each on 16 vCPUs (Intel Xeon).", "rev-vdW-DF2 single point on a slab in our DFT code, with a search for lower electronic states (114 atoms): 567 s on 32 vCPUs (Intel Xeon).", "rev-vdW-DF2 force constants of an adsorbate by finite differences in our DFT code, 3 runs (114 atoms): 1,117 to 2,512 s each on 16 vCPUs (AMD EPYC, Intel Xeon)."]}